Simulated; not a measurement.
{"formula": "MnTe2", "space_group": "Pa-3", "property": "vacancy", "of": {"defect": "Te vacancy", "charge": 0}, "method": {"name": "r²SCAN+rVV10 supercell, relaxed in a fixed cell", "program": "dft", "known_error": "In 25 pure metals the vacancy's energy was 0.3 eV from the measured one on average and up to 1.1 eV off; no alloy or metallic compound was checked, and of magnetic compounds only two oxides, whose O vacancies were 0.3 and 0.9 eV too high."}, "notes": ["It is in an antiferromagnetic supercell of 48 atoms that repeats every 11.9 Å.", "In the compound the chemical potential of Te is at most its element's, and wherever it is lower, the vacancy costs less by as much.", "The values leave out spin–orbit coupling.", "The remaining notes are on the crystal's structure and ground state.", "r²SCAN+rVV10 can give a metal moments that are too large, or that the real one lacks, and can choose the wrong order.", "r²SCAN's large moments on Mn made several metals' volumes over 5% too large in our tests."], "caution": "Some of these results are doubtful; see the notes after them.", "values": {"formation_energy_with_its_atom_put_in_its_element_eV": 1.39, "the_same_with_no_atom_moved_eV": 1.86, "element_as": "trigonal Te (space group P3_121)", "change_of_net_moment_muB": 0.0}, "structure": {"cell": {"a": 6.898}, "sites": [["Mn", "4a", 0, 0, 0], ["Te", "8c", 0.3837, 0.3837, 0.3837]], "relaxed_in": "r²SCAN+rVV10", "starting_structure": "a measured one from the Crystallography Open Database"}, "ground_state": {"method": "r²SCAN+rVV10", "program": "dft", "energy_above_hull_meV_per_atom": 0, "magnetic_order": "antiferromagnetic"}, "notes_on_the_results": {"notes": ["Relaxing moves the nearest atoms: 1 Te by 0.44 Å inwards; 3 Mn by 0.23 Å outwards.", "One Te lies 6.9 Å away, about as far as the supercell reaches, yet its bond to one Mn, which is 4.4 Å from the defect, goes from 2.89 to 3.02 Å. So the distortion may be that of the defect and its copies together, and a lone one's may differ. A learned potential (PET-OMat) gave DFT its first guess, and found no other low minimum by pushing the atoms around this vacancy. From the undistorted crystal, DFT reached the same energy.", "The remaining notes are on the crystal's structure and ground state.", "In its magnetic order, a distortion strains the crystal by up to 0.3%, which is averaged out in the structure that is given.", "The ground state's bands, in r²SCAN+rVV10, touch or overlap only slightly, and that functional can close a real gap."]}, "run_times": {"this_property": ["The learned potential PET-OMat, relaxations of a supercell with a vacancy (47 atoms, 1 defect position): 38 s on 16 vCPUs (AMD EPYC).", "r²SCAN+rVV10 relaxation in a fixed cell, 3 runs (16 k-points, spin-polarised): from 2.0 min (47 atoms, 5 steps) to 2.5 min (47 atoms, 7 steps) on 16 vCPUs (AMD EPYC), summing to 6.8 min.", "r²SCAN+rVV10 single point, 4 runs (spin-polarised): from 12 s (12 atoms, 64 k-points) to 6.6 min (47 atoms, 108 k-points) on 16 vCPUs (AMD EPYC), summing to 8.8 min.", "Together these used 4.3 vCPU-hours.", "Its runs, timed or not, include those on the perfect crystal, but not any shared ones behind its element's energy."]}}